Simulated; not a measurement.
{"formula": "Pb3O4", "space_group": "P4_2/mbc", "property": "Raman spectrum", "method": {"name": "harmonic modes at Γ, from force constants, Born charges and Raman tensors by perturbation theory in r²SCAN, with Placzek's formula for a powder's areas at 532 nm and 300 K, off resonance", "program": "The DFT code, with our own scripts for the modes, their symmetries and their areas", "known_error": "In our tests on 40 insulators, half of 110 measured Raman lines were met within 1.4%, and nine in ten within 7%; the line of largest area was the one that is measured strongest in 8 of 10 crystals (whose spectra we took from memory), and no efficiency was set against a measured one."}, "notes": ["Strongest means of largest area. Widths aren't calculated, and a narrow line may stand taller.", "Only a few kinds of bond are examined in naming a mode's motion, so it may also stretch others.", "The vibrations are calculated without spin–orbit coupling, which can shift them with such heavy atoms.", "The remaining notes are on the crystal's structure and ground state.", "The gap in r²SCAN is typically 20 to 30% too narrow, by our tests."], "caution": "Some of these results are doubtful; see the notes after them.", "values": {"lines_allowed_by_symmetry": 26, "strongest_line_cm-1": 121, "strongest_line_percent_of_area": 35, "strongest_line_efficiency_1e-9_per_cm_per_sr": 810, "total_efficiency_1e-9_per_cm_per_sr": 2300, "lines": [{"frequency_cm-1": 33, "symmetry": "Eg", "area_percent_of_strongest": null, "kinetic_energy_and_motion": "Pb 86%"}, {"frequency_cm-1": 50, "symmetry": "B1g", "area_percent_of_strongest": null, "kinetic_energy_and_motion": "Pb 86%"}, {"frequency_cm-1": 65, "symmetry": "Eg", "area_percent_of_strongest": 10, "kinetic_energy_and_motion": "Pb 91%"}, {"frequency_cm-1": 71, "symmetry": "B1g", "area_percent_of_strongest": "<1", "kinetic_energy_and_motion": "Pb 99%"}, {"frequency_cm-1": 73, "symmetry": "A1g", "area_percent_of_strongest": 2, "kinetic_energy_and_motion": "Pb 99%"}, {"frequency_cm-1": 83, "symmetry": "B2g", "area_percent_of_strongest": "<1", "kinetic_energy_and_motion": "Pb 96%"}, {"frequency_cm-1": 85, "symmetry": "Eg", "area_percent_of_strongest": "<1", "kinetic_energy_and_motion": "Pb 69%, O 31%"}, {"frequency_cm-1": 115, "symmetry": "Eg", "area_percent_of_strongest": 2, "kinetic_energy_and_motion": "O 56%, Pb 44%"}, {"frequency_cm-1": 121, "symmetry": "A1g", "area_percent_of_strongest": 100, "kinetic_energy_and_motion": "Pb 96%"}, {"frequency_cm-1": 126, "symmetry": "B2g", "area_percent_of_strongest": "<1", "kinetic_energy_and_motion": "Pb 98%"}, {"frequency_cm-1": 155, "symmetry": "Eg", "area_percent_of_strongest": 10, "kinetic_energy_and_motion": "Pb 98%"}, {"frequency_cm-1": 161, "symmetry": "B1g", "area_percent_of_strongest": "<1", "kinetic_energy_and_motion": "Pb 55%, O 45%"}, {"frequency_cm-1": 219, "symmetry": "B1g", "area_percent_of_strongest": 5, "kinetic_energy_and_motion": "O 53%, Pb 47%"}, {"frequency_cm-1": 232, "symmetry": "A1g", "area_percent_of_strongest": 11, "kinetic_energy_and_motion": "O 96%"}, {"frequency_cm-1": 252, "symmetry": "B1g", "area_percent_of_strongest": "<1", "kinetic_energy_and_motion": "O 92%"}, {"frequency_cm-1": 309, "symmetry": "Eg", "area_percent_of_strongest": 24, "kinetic_energy_and_motion": "O 100%; stretches Pb–O"}, {"frequency_cm-1": 312, "symmetry": "B2g", "area_percent_of_strongest": 3, "kinetic_energy_and_motion": "O 95%"}, {"frequency_cm-1": 391, "symmetry": "A1g", "area_percent_of_strongest": 24, "kinetic_energy_and_motion": "O 100%; stretches Pb–O"}, {"frequency_cm-1": 391, "symmetry": "Eg", "area_percent_of_strongest": 4, "kinetic_energy_and_motion": "O 96%; stretches Pb–O"}, {"frequency_cm-1": 454, "symmetry": "Eg", "area_percent_of_strongest": 9, "kinetic_energy_and_motion": "O 97%; stretches Pb–O"}, {"frequency_cm-1": 468, "symmetry": "Eg", "area_percent_of_strongest": "<1", "kinetic_energy_and_motion": "O 96%; stretches Pb–O"}, {"frequency_cm-1": 469, "symmetry": "B1g", "area_percent_of_strongest": 3, "kinetic_energy_and_motion": "O 97%; stretches Pb–O"}, {"frequency_cm-1": 473, "symmetry": "B2g", "area_percent_of_strongest": 2, "kinetic_energy_and_motion": "O 100%; stretches Pb–O"}, {"frequency_cm-1": 529, "symmetry": "B1g", "area_percent_of_strongest": 10, "kinetic_energy_and_motion": "O 97%; stretches Pb–O"}, {"frequency_cm-1": 542, "symmetry": "A1g", "area_percent_of_strongest": 62, "kinetic_energy_and_motion": "O 99%; stretches Pb–O"}, {"frequency_cm-1": 545, "symmetry": "B2g", "area_percent_of_strongest": "<1", "kinetic_energy_and_motion": "O 98%; stretches Pb–O"}], "optical_modes_by_where_symmetry_allows_them": {"Raman": "5A1g + 7B1g + 5B2g + 9Eg", "infrared": "4A2u + 12Eu", "neither Raman nor infrared": "3A1u + 7A2g + 5B1u + 3B2u"}, "mean_electronic_permittivity": 5.26}, "structure": {"cell": {"a": 8.902, "c": 6.631}, "sites": [["Pb", "4d", 0, 0.5, 0.25], ["Pb", "8h", 0.1453, 0.1641, 0], ["O", "8g", 0.3289, 0.8289, 0.25], ["O", "8h", 0.0945, 0.6342, 0]], "relaxed_in": "r²SCAN", "starting_structure": "a measured one from the Crystallography Open Database"}, "measured": ["The measured highest Raman-active phonon that isn't an LO mode is 548 cm⁻¹, at room temperature, by Raman spectroscopy (Li et al., Materials, 2024).", "A measured frequency includes anharmonicity, which a harmonic one leaves out, and a mode that the measurement doesn't see can lie higher."], "ground_state": {"method": "r²SCAN", "program": "dft", "energy_above_hull_meV_per_atom": 0, "magnetic_order": "none"}, "notes_on_the_results": {"notes": ["Its lines under 50 cm⁻¹ aren't counted among the strongest, in the shares or in the efficiencies. They lie close to the laser's own line, and their areas go nearly as the inverse square of an unsure frequency. As calculated, and in percent of the strongest line above 50 cm⁻¹, those areas are under 1 at 33 and 8 at 50 cm⁻¹.", "In the vibration at 121 cm⁻¹, with the largest move of an atom taken as 0.1 Å, the first-order changes of length include −0.02 to +0.05 Å for Pb–O (2.15 to 2.33 Å long, and changing most at 2.23).", "With a least direct gap of only 1.60 eV in r²SCAN, the Raman strengths are rough, and in our test a gap of 1.2 eV gave ZnO the wrong strongest line. They grow fast as a gap narrows, so any error in the gap shows in them, and a laser of 2.33 eV that is near the real gap, or above it, gives other strengths, by resonance.", "In its harmonic spectrum, by frozen waves, a mode at Γ or on the zone's boundary is too soft, beside the calculation's noise, to be sure of its frequency or that it's real."]}, "run_times": {"this_property": ["r²SCAN DFPT Γ-point phonons, permittivity and Born charges with their ground state (28 atoms, 36 k-points, further k-points of its own for the field's response): 6.3 min on 4 vCPUs (Intel Xeon 6975P-C).", "r²SCAN DFPT Raman tensors and χ⁽²⁾ with their ground state (28 atoms, 36 k-points, further k-points of its own for the field's response): 6.1 min on 16 vCPUs (AMD EPYC).", "Together these used 2.0 vCPU-hours."]}}